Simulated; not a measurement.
{"formula": "MgHgTe2", "space_group": "R3m", "property": "surface energy and band edges", "of": {"face": "(1 1 -2 0)", "termination": "MgHgTe2, with MgHgTe2 at 2.30 Å beneath it as cut"}, "method": {"name": "r²SCAN+rVV10 on a slab, with HSE06 for the band edges that are marked so", "program": "dft", "known_error": "In our tests on ten faces, ionisation energies were on average 0.4 eV off in HSE06 and 0.8 in r²SCAN, and up to 1.1 and 1.7 too low (MgO), and seven faces' affinities 0.3 and 0.4 eV off on average, and up to 0.9 and 1.2; the surface energy is untested."}, "notes": ["The cut breaks 3.4 Hg–Te (2.82 Å) and 3.4 Mg–Te (2.78 Å) bonds per nm², for the two new faces together.", "The slab is bare and stoichiometric. A learned potential (PET-OMat) chose its cut and starting positions, from which r²SCAN+rVV10 relaxed it, with its middle held. A reconstruction may have been missed.", "The remaining notes are on the crystal's structure and ground state.", "The ground state's two gaps alone don't show whether spin–orbit coupling has inverted the bands.", "Without spin–orbit coupling, a narrow gap in r²SCAN+rVV10 of a compound of Sb, Te, Hg or Tl can be too wide as well as too narrow.", "With spin–orbit coupling a gap in r²SCAN+rVV10 is usually too narrow, unless the bands are inverted, so it needn't be nearer the real one than the gap without."], "caution": "Some of these results are doubtful; see the notes after them.", "structure": {"cell": {"a": 4.598, "c": 22.305}, "sites": [["Mg", "3a", 0, 0, 0], ["Hg", "3a", 0, 0, 0.4982], ["Te", "3a", 0, 0, 0.371], ["Te", "3a", 0, 0, 0.8747]], "relaxed_in": "r²SCAN+rVV10", "starting_structure": "a calculated one from the Alexandria database", "slab": {"atoms": 40, "thickness_A": 23.0, "surface_cell": {"a": 7.89, "b": 7.96, "gamma": 109.7}}}, "values": {"surface_energy_J_per_m2": 0.36, "ionisation_energy_eV": 5.39, "electron_affinity_eV": 4.77, "ionisation_energy_hse06_eV": 5.61, "electron_affinity_hse06_eV": 4.58, "gap_at_face_eV": 0.63, "tensile_surface_stress_averaged_over_directions_N_per_m": 0.3, "outer_atoms_move_out_from_slab_middle_A": {"Mg": -0.59, "Te": {"least": 0.17, "greatest": 0.3}, "Hg": -0.61}}, "ground_state": {"method": "r²SCAN+rVV10", "program": "dft", "energy_above_hull_meV_per_atom": 11, "magnetic_order": "none"}, "notes_on_the_results": {"notes": ["The values leave out spin–orbit coupling, which takes the crystal's gap from 0.63 to 0.39 eV, and can move both band edges. If it inverts the bands, the real face may have states that cross the gap."]}, "run_times": {"this_property": ["The learned potential PET-OMat, first guess at the structure, which DFT may not use (4 atoms): 9 s on 4 vCPUs (Intel Xeon).", "The learned potential PET-OMat, screening and relaxations of candidate slabs, 4 runs (at most 128 atoms): from 18 s (1 face) to 3.4 min (12 faces) on 16 vCPUs, summing to 4.8 min.", "r²SCAN+rVV10 single point, 16 runs: from 21 s (28 atoms, 8 k-points, cell with vacuum) to 4.0 min (56 atoms, 36 k-points, cell with vacuum) on 16 vCPUs, summing to 22 min.", "r²SCAN+rVV10 single point, 8 runs: from 18 s (4 atoms, 240 k-points) to 5.0 min (40 atoms, 16 k-points, cell with vacuum) on 4 vCPUs, summing to 14 min.", "r²SCAN+rVV10 relaxation in a fixed cell, 2 runs (28 atoms, cell with vacuum): 98 s (10 k-points, 4 steps) and 4.6 min (9 k-points, 5 steps) on 4 vCPUs.", "r²SCAN+rVV10 relaxation in a fixed cell, 6 runs (cell with vacuum): from 41 s (28 atoms, 10 k-points, 4 steps) to 4.0 min (56 atoms, 9 k-points, 7 steps) on 16 vCPUs (AMD EPYC), summing to 9.5 min.", "r²SCAN+rVV10 single point with band energies, 4 runs (cell with vacuum): from 1.8 min (40 atoms, 21 k-points, bands at 18 k-points) to 3.5 min (56 atoms, 16 k-points, bands at 14 k-points) on 16 vCPUs (AMD EPYC), summing to 9.5 min.", "r²SCAN+rVV10 single point with band energies, 2 runs (4 atoms, bands at 1 k-point): 6 s (108 k-points) and 10 s (196 k-points) on 4 vCPUs (AMD EPYC).", "HSE06 single point (4 atoms, 108 k-points): 14 s on 16 vCPUs (Intel Xeon).", "HSE06 single point, 3 runs (28 atoms, cell with vacuum): from 20 min (9 k-points) to 25 min (8 k-points) on 16 vCPUs (AMD EPYC), summing to 69 min.", "HSE06 single point (40 atoms, 4 k-points, cell with vacuum): 24 min on 32 vCPUs (AMD EPYC).", "Together these used 45 vCPU-hours.", "These runs were for 5 cuts of its faces together."]}}